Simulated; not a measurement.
{"formula": "PbO", "space_group": "Pbcm", "property": "large polarons", "method": {"name": "r²SCAN+rVV10, by Fröhlich's model and Feynman's solution of it, from the band masses, the Born charges and the vibrations at Γ, with the response to a field in r²SCAN", "program": "dft", "known_error": "In our tests on six simple semiconductors and halides, the electrons' coupling lay within 20% of the value that follows from measurements in five (listed by Devreese, arXiv:cond-mat/0004497) and was half of it in CuCl (whose measured phonon we took from memory), and holes, edges of d or f bands and compounds of Pb, Bi or Po weren't tested."}, "notes": ["Spin–orbit coupling is left out. Where the edge is made of the p, d or f levels of Pb, it can change a mass severalfold, and the other values change with the mass.", "Masses are in electron masses, at the polar phonons' energy from each band edge, and α is the Fröhlich coupling. The model leaves out short-range forces, which can trap a carrier whatever its α.", "Here k is in the reciprocal vectors of the cell that is given.", "The remaining notes are on the crystal's structure and ground state.", "The crystal's relaxation began in space group Pca2_1 with 8 atoms in the primitive cell, and ended within 0.03 Å of the higher symmetry of space group Pbcm.", "The gap in r²SCAN+rVV10 is typically 20 to 30% too narrow, by our tests.", "With spin–orbit coupling a gap in r²SCAN+rVV10 is usually too narrow, so it needn't be nearer the real one than the gap without."], "structure": {"cell": {"a": 5.93, "b": 5.508, "c": 4.707}, "sites": [["Pb", "4d", 0.2298, 0.0109, 0.25], ["O", "4d", 0.133, 0.407, 0.25]], "relaxed_in": "r²SCAN+rVV10", "starting_structure": "a calculated one from the Materials Project"}, "values": {"electron_frohlich_coupling": 1.49, "electron_polaron_binding_meV": 60, "electron_polaron_mass_m_e": 0.45, "hole_frohlich_coupling": null, "hole_polaron_binding_meV": null, "hole_polaron_mass_m_e": null, "mean_longitudinal_polar_phonon_meV": 40}, "ground_state": {"method": "r²SCAN+rVV10", "program": "dft", "energy_above_hull_meV_per_atom": 0, "magnetic_order": "none"}, "notes_on_the_results": {"notes": ["ε∞ is 6.21 and ε₀ is 75.2, and 1/ε∞ − 1/ε₀, as a mean over directions, is 0.133. The longitudinal polar modes that screen most lie between 18 and 64 meV. One mean stands for them only roughly.", "Electrons, at a point near k = (0.49, 0.44, 0.37): the conductivity mass is 0.34, and α uses ⟨√m⟩² = 0.35. Summed over the polar modes, α is 1.49, and with a mean phonon of 40 meV the length √(ħ/2mω) is 16.6 Å. The polaron is bound by 60.4 meV, and its mass is 0.45.", "Holes, at Γ: the conductivity mass is 5.9, and α uses ⟨√m⟩² = 7.1. Summed over the polar modes, α is 6.74, and with a mean phonon of 41 meV the length √(ħ/2mω) is 3.6 Å. The polaron is bound by 318 meV, and its mass is 190. With the band's anisotropy, the coupling is taken to add to the polaron's mass as α = 8.03 would in a round band. By direction and band, the masses run from about 3.1 to 24 or more, so one mass stands for them only roughly. The polaron's binding and mass are unsure, since so strongly coupled a carrier may well trap itself and hop, which a large polaron's model doesn't describe. None of these numbers for the holes counts as a value, since in r²SCAN+rVV10 another valley, or a flat stretch of the band, lies within 0.05 eV of their edge, and the model leaves that out."]}, "run_times": {"this_property": ["r²SCAN+rVV10 finite-difference Γ-point phonons with their ground state (8 atoms, 96 k-points): 62 s on 16 vCPUs (AMD EPYC).", "r²SCAN DFPT permittivity and Born charges with their ground state (8 atoms, 96 k-points, 8×8×8 k-mesh for the field's response in a reduced basis): 79 s on 16 vCPUs (Intel Xeon).", "r²SCAN+rVV10 single point with band energies (8 atoms, 72 k-points, bands at 393 k-points): 13 s on 16 vCPUs (Intel Xeon).", "r²SCAN+rVV10 single point with band energies, 4 runs (8 atoms, 72 k-points): from 5 s (bands at 1 k-point) to 10 s (bands at 4 k-points) on 4 vCPUs (AMD EPYC), summing to 29 s.", "Together these used 43 vCPU-minutes."]}}